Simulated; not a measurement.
{"formula": "CaLaIrPd", "space_group": "F-43m", "property": "Bader charges", "method": {"name": "r²SCAN, with Bader's analysis of the density", "program": "our DFT code", "known_error": "In our tests on over 100 crystals, our DFT code's and VASP's mean charges of an element differed by 0.01 e in the median, and by about 0.3 e at most, in perchlorates, where our DFT code's match a calculation with all the electrons."}, "notes": ["A Bader charge is not an oxidation state: in a salt it's usually smaller, and in an alloy it also counts how the atoms share the space.", "Our own script averages the atoms' charges, and gives any maximum of the density on a bond between two like atoms of a non-metal or metalloid to those atoms.", "Electrons between the atoms, as in an electride, count as an atom's unless the density has a maximum there.", "The values leave out spin–orbit coupling."], "values": {"mean_charges_e": {"Ca": 1.32, "La": 1.43, "Ir": -1.71, "Pd": -1.04}, "mean_basin_volumes_Å3": {"Ca": 12.9, "La": 20.6, "Ir": 30.0, "Pd": 24.8}}, "structure": {"cell": {"a": 7.067}, "sites": [["Ca", "4a", 0, 0, 0], ["La", "4b", 0.5, 0.5, 0.5], ["Ir", "4c", 0.25, 0.25, 0.25], ["Pd", "4d", 0.75, 0.75, 0.75]], "relaxed_in": "r²SCAN", "starting_structure": "a calculated one from the Alexandria database"}, "ground_state": {"method": "r²SCAN", "program": "our DFT code", "energy_above_hull_meV_per_atom": 97, "magnetic_order": "none"}, "run_times": {"this_property": ["Our DFT code, r²SCAN single point with Bader charges (4 atoms, 13×13×13 k-mesh): 7 s on 4 vCPUs (AMD EPYC)."]}}